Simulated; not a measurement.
{"formula": "MgMnFe2C", "space_group": "P4/mmm", "property": "electric field gradients and quadrupole couplings", "method": {"name": "r²SCAN", "program": "dft", "known_error": "In our tests on 74 crystals, none a known magnet or with a U, 83 quadrupole couplings lay typically 10% from the measured ones, but small ones can be far off, and in four salts with nearly degenerate d orbitals Fe's Mössbauer splittings were mostly 1.6 to 3 times too large."}, "notes": ["The gradients are for atoms at rest. Vzz is the tensor's principal value of largest size. A coupling is the size of eQVzz/h, for the isotope's tabulated quadrupole moment Q (Stone, IAEA, INDC(NDS)-0833, 2021).", "The remaining notes are on the crystal's structure and ground state.", "r²SCAN puts the magnetic metals Cr, Fe and Co too low in energy beside many of their compounds, so one that has been made can seem unstable, most of all where that element is among its competing phases.", "r²SCAN can give a metal moments that are too large, or that the real one lacks, and can choose the wrong order."], "caution": "Some of these results are doubtful; see the notes after them.", "structure": {"cell": {"a": 3.874, "c": 4.069}, "sites": [["Mg", "1a", 0, 0, 0], ["Mn", "1c", 0.5, 0.5, 0], ["Fe", "2e", 0, 0.5, 0.5], ["C", "1d", 0.5, 0.5, 0.5]], "relaxed_in": "r²SCAN", "starting_structure": "a calculated one from the Alexandria database"}, "values": {"sites": {"Mg": {"Vzz_1e21_V_per_m2": 0.15, "asymmetry": 0.23, "isotope": "25Mg", "quadrupole_coupling_size_MHz": 0.702, "highest_NQR_line_MHz": 0.208}, "Mn": {"Vzz_1e21_V_per_m2": -9.82, "asymmetry": 0.01, "Vzz_axis": "along c (towards a neighbouring C)", "isotope": "55Mn", "quadrupole_coupling_size_MHz": 78.4, "highest_NQR_line_MHz": 23.5}, "Fe": {"Vzz_1e21_V_per_m2": -8.87, "asymmetry": 0.12}, "C": {"Vzz_1e21_V_per_m2": 0.48, "asymmetry": 0.45}}}, "ground_state": {"method": "r²SCAN", "program": "dft", "energy_above_hull_meV_per_atom": 95, "magnetic_order": "antiferromagnetic"}, "notes_on_the_results": {"notes": ["By Löwdin's projections, Mn's d orbitals hold 5.75 electrons, and dxy + dx²−y² − (dxz + dyz)/2 − dz² is −0.04, with z along the axis of Vzz. These counts move charge from anions to cations, so they compare only between sites with like neighbours, and to about 0.03 electron. A positive imbalance makes Vzz more positive, but uneven p orbitals, which aren't counted, often outweigh it.", "At Mg, Fe and C, a coarser mesh of k-points may change the gradient by up to a quarter, or by 0.04 × 10²¹ V/m² where it is small.", "The gradients are those of the magnetic state, whose order, uneven filling of the orbitals or slight distortion can give a site a gradient or an asymmetry that the structure's symmetry forbids. Where it makes a site's atoms differ, the largest is given. Vzz runs from −0.32 to +0.48 at C. An NQR line leaves out the hyperfine field of that order, which would split it.", "The remaining notes are on the crystal's structure and ground state.", "In its magnetic order, a distortion strains the crystal by up to 0.6% and shifts atoms by up to 0.07 Å, which is averaged out in the structure that is given."]}, "run_times": {"this_property": ["r²SCAN single point with electric field gradients, 2 runs (20 atoms, spin-polarised): 61 s (405 k-points) and 3.1 min (800 k-points) on 16 vCPUs (AMD EPYC).", "r²SCAN single point (20 atoms, 405 k-points, spin-polarised): 66 s on 16 vCPUs (AMD EPYC).", "Together these used 83 vCPU-minutes."]}}